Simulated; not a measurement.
{"formula": "C14H14O4", "space_group": "P2_1", "property": "electric field gradients and quadrupole couplings", "method": {"name": "r²SCAN+rVV10", "program": "dft", "known_error": "In our tests on 74 crystals, 83 quadrupole couplings of various elements lay typically 10% from the measured ones, and within 25% four times in five, though small ones can be far off."}, "notes": ["The gradients are for atoms at rest. Vzz is the tensor's principal value of largest size. A coupling is the size of eQVzz/h, for the isotope's tabulated quadrupole moment Q (Stone, IAEA, INDC(NDS)-0833, 2021). A site's number counts its element's sites in the structure's order.", "Our tests had no ²H. Where water or a CH₃, NH₃ or NH₄ group turns, a measured coupling is an average, and can be far smaller.", "The remaining notes are on the crystal's structure and ground state.", "In a crystal of molecules, the gap in r²SCAN+rVV10 was typically 35 to 45% narrower than by G₀W₀ in our tests."], "caution": "Some of these results are doubtful; see the notes after them.", "values": {"sites": {"C1": {"Vzz_1e21_V_per_m2": 3.54, "asymmetry": 0.19}, "C2": {"Vzz_1e21_V_per_m2": 5.68, "asymmetry": 0.18}, "C3": {"Vzz_1e21_V_per_m2": 2.99, "asymmetry": 0.11}, "C4": {"Vzz_1e21_V_per_m2": -0.75, "asymmetry": 0.76}, "C5": {"Vzz_1e21_V_per_m2": 3.14, "asymmetry": 0.04}, "C6": {"Vzz_1e21_V_per_m2": 2.93, "asymmetry": 0.17}, "C7": {"Vzz_1e21_V_per_m2": -3.93, "asymmetry": 0.66}, "C8": {"Vzz_1e21_V_per_m2": -1.24, "asymmetry": 0.28}, "C9": {"Vzz_1e21_V_per_m2": 2.96, "asymmetry": 0.12}, "C10": {"Vzz_1e21_V_per_m2": 2.91, "asymmetry": 0.08}, "C11": {"Vzz_1e21_V_per_m2": 2.6, "asymmetry": 0.5}, "C12": {"Vzz_1e21_V_per_m2": 5.64, "asymmetry": 0.16}, "C13": {"Vzz_1e21_V_per_m2": 0.71, "asymmetry": 0.96}, "C14": {"Vzz_1e21_V_per_m2": 3.55, "asymmetry": 0.31}, "H1": {"Vzz_1e21_V_per_m2": 2.6, "asymmetry": 0.09, "isotope": "2H", "quadrupole_coupling_size_MHz": 0.18, "highest_NQR_line_MHz": 0.139}, "H2": {"Vzz_1e21_V_per_m2": 2.9, "asymmetry": 0.07, "isotope": "2H", "quadrupole_coupling_size_MHz": 0.201, "highest_NQR_line_MHz": 0.154}, "H3": {"Vzz_1e21_V_per_m2": 2.69, "asymmetry": 0.07, "isotope": "2H", "quadrupole_coupling_size_MHz": 0.186, "highest_NQR_line_MHz": 0.143}, "H4": {"Vzz_1e21_V_per_m2": 2.78, "asymmetry": 0.04, "isotope": "2H", "quadrupole_coupling_size_MHz": 0.192, "highest_NQR_line_MHz": 0.146}, "H5": {"Vzz_1e21_V_per_m2": 2.9, "asymmetry": 0.06, "isotope": "2H", "quadrupole_coupling_size_MHz": 0.2, "highest_NQR_line_MHz": 0.153}, "H6": {"Vzz_1e21_V_per_m2": 2.77, "asymmetry": 0.02, "isotope": "2H", "quadrupole_coupling_size_MHz": 0.191, "highest_NQR_line_MHz": 0.144}, "H7": {"Vzz_1e21_V_per_m2": 2.65, "asymmetry": 0.04, "isotope": "2H", "quadrupole_coupling_size_MHz": 0.183, "highest_NQR_line_MHz": 0.139}, "H8": {"Vzz_1e21_V_per_m2": 2.66, "asymmetry": 0.04, "isotope": "2H", "quadrupole_coupling_size_MHz": 0.184, "highest_NQR_line_MHz": 0.14}, "H9": {"Vzz_1e21_V_per_m2": 2.7, "asymmetry": 0.01, "isotope": "2H", "quadrupole_coupling_size_MHz": 0.187, "highest_NQR_line_MHz": 0.141}, "H10": {"Vzz_1e21_V_per_m2": 2.39, "asymmetry": 0.02, "isotope": "2H", "quadrupole_coupling_size_MHz": 0.165, "highest_NQR_line_MHz": 0.124}, "H11": {"Vzz_1e21_V_per_m2": 2.52, "asymmetry": 0.04, "isotope": "2H", "quadrupole_coupling_size_MHz": 0.174, "highest_NQR_line_MHz": 0.132}, "H12": {"Vzz_1e21_V_per_m2": 2.88, "asymmetry": 0.07, "isotope": "2H", "quadrupole_coupling_size_MHz": 0.199, "highest_NQR_line_MHz": 0.152}, "H13": {"Vzz_1e21_V_per_m2": 2.87, "asymmetry": 0.05, "isotope": "2H", "quadrupole_coupling_size_MHz": 0.198, "highest_NQR_line_MHz": 0.151}, "H14": {"Vzz_1e21_V_per_m2": 2.66, "asymmetry": 0.05, "isotope": "2H", "quadrupole_coupling_size_MHz": 0.184, "highest_NQR_line_MHz": 0.14}, "O1": {"Vzz_1e21_V_per_m2": -17.2, "asymmetry": 0.26, "Vzz_axis": "at 89° to its shortest bond (to C)", "isotope": "17O", "quadrupole_coupling_size_MHz": 10.7, "highest_NQR_line_MHz": 3.16}, "O2": {"Vzz_1e21_V_per_m2": -18.9, "asymmetry": 0.84, "Vzz_axis": "at 90° to its shortest bond (to C)", "isotope": "17O", "quadrupole_coupling_size_MHz": 11.7, "highest_NQR_line_MHz": 3.17}, "O3": {"Vzz_1e21_V_per_m2": -17.5, "asymmetry": 0.99, "isotope": "17O", "quadrupole_coupling_size_MHz": 10.8, "highest_NQR_line_MHz": 2.86}, "O4": {"Vzz_1e21_V_per_m2": -18.0, "asymmetry": 0.43, "Vzz_axis": "at 90° to its shortest bond (to C)", "isotope": "17O", "quadrupole_coupling_size_MHz": 11.2, "highest_NQR_line_MHz": 3.24}}}, "structure": {"cell": {"a": 9.129, "b": 5.851, "c": 10.353, "beta": 92.1}, "sites": [["C", "2a", 0.0053, -0.0036, 0.2962], ["C", "2a", 0.0188, 0.2743, 0.6337], ["C", "2a", 0.1484, 0.2241, 0.0251], ["C", "2a", 0.174, 0.1932, 0.6343], ["C", "2a", 0.2114, 0.0198, 0.9861], ["C", "2a", 0.2166, 0.3518, 0.1235], ["C", "2a", 0.2395, 0.6092, 0.6838], ["C", "2a", 0.2876, 0.3835, 0.6218], ["C", "2a", 0.3441, 0.9484, 0.0424], ["C", "2a", 0.3479, 0.2777, 0.1819], ["C", "2a", 0.414, 0.077, 0.1398], ["C", "2a", 0.4344, 0.8587, 0.3901], ["C", "2a", 0.4344, 0.3277, 0.6916], ["C", "2a", 0.4389, 0.5, 0.8067], ["H", "2a", 0.0475, 0.1248, 0.3657], ["H", "2a", 0.0466, 0.2833, 0.9796], ["H", "2a", 0.0891, 0.9703, 0.225], ["H", "2a", 0.1595, 0.915, 0.9111], ["H", "2a", 0.1673, 0.5096, 0.1558], ["H", "2a", 0.187, 0.0623, 0.5609], ["H", "2a", 0.1914, 0.1093, 0.7287], ["H", "2a", 0.2058, 0.7379, 0.6128], ["H", "2a", 0.3059, 0.4151, 0.5198], ["H", "2a", 0.3313, 0.7808, 0.3509], ["H", "2a", 0.3781, 0.4223, 0.8851], ["H", "2a", 0.3951, 0.7929, 0.009], ["H", "2a", 0.4008, 0.3754, 0.2593], ["H", "2a", 0.4377, 0.1533, 0.7295], ["O", "2a", 0.0838, 0.6656, 0.4134], ["O", "2a", 0.1232, 0.573, 0.7709], ["O", "2a", 0.359, 0.6926, 0.7563], ["O", "2a", 0.4344, 0.9637, 0.4908]], "relaxed_in": "r²SCAN+rVV10", "starting_structure": "a measured one from the Crystallography Open Database"}, "ground_state": {"method": "r²SCAN+rVV10", "program": "dft", "energy_above_hull_meV_per_atom": 233, "magnetic_order": "none"}, "notes_on_the_results": {"notes": ["By Löwdin's projections, O2's p orbital along the axis of Vzz holds 1.89 electrons, and the two across it 1.43 each on average; O3's p orbital along the axis of Vzz holds 1.86 electrons, and the two across it 1.43 each on average; O4's p orbital along the axis of Vzz holds 1.84 electrons, and the two across it 1.43 each on average. These counts move charge from anions to cations, so they compare only between sites with like neighbours, and to about 0.03 electron. In our tests such counts followed large changes of a gradient, but not always those of about 10%.", "Where the asymmetry is near 1, Vzz's sign and axis say little.", "The remaining notes are on the crystal's structure and ground state.", "Its volume ends 6% smaller than in the measured structure from which it began. The calculation leaves out thermal and zero-point expansion."]}, "run_times": {"this_property": ["r²SCAN+rVV10 single point with electric field gradients (64 atoms, 72 k-points): 26 s on 16 vCPUs (Intel Xeon).", "r²SCAN+rVV10 single point (64 atoms, 72 k-points): 38 s on 16 vCPUs (Intel Xeon).", "Together these used 17 vCPU-minutes."]}}